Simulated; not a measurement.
{"formula": "Rb2TiCl6", "space_group": "Fm-3m", "property": "relaxed structure and formation energy", "method": {"name": "r²SCAN+rVV10", "program": "dft", "known_error": "On compounds with a large volume per atom in our tests, it missed measured formation enthalpies by 0.06 eV per atom and volumes by 1.7% on average. Its competing phases and elements may have used one too. Put on one zero, their energies agreed within 0.13 meV per atom in nine of ten, but about one magnetic run in fifty ended in another state."}, "notes": ["A learned potential took the relaxation's first steps, and DFT finished it. No distortion of lower symmetry was looked for, except any that an order of spins or orbitals brings, so the crystal may be unstable against one.", "The hull is built from a list of measured and predicted phases of these elements, in the same method. Most of those were relaxed by a learned potential and then loosely by DFT, which in a few left the potential's cell as it was.", "In our tests the cohesive energies of 22 transition metals missed by 0.4 eV per atom on average, and a compound carries its elements' errors in proportion.", "The formation energy is relative to bcc Rb, ω-Ti (lower in r²SCAN+rVV10 than its usual form) and Cl₂ molecules.", "Our list of phases has no other structure of this formula, so none was compared.", "The gap of a halide in r²SCAN+rVV10 is typically 25 to 35% too narrow, by our tests."], "structure": {"cell": {"a": 9.847}, "sites": [["Rb", "8c", 0.25, 0.25, 0.25], ["Ti", "4a", 0, 0, 0], ["Cl", "24e", 0.2384, 0, 0]], "relaxed_in": "r²SCAN+rVV10", "before_relaxation": {"source": "a measured one from the Crystallography Open Database", "space_group": "Fm-3m", "cell": {"a": 9.922}, "sites": [["Rb", "8c", 0.25, 0.25, 0.25], ["Ti", "4a", 0, 0, 0], ["Cl", "24e", 0.235, 0, 0]]}}, "values": {"formation_energy_eV_per_atom": -2.192, "energy_above_hull_meV_per_atom": 0, "cohesive_energy_eV_per_atom": 3.8, "band_gap_eV": 2.4, "gap_is_direct": false, "least_direct_gap_eV": 2.43, "density_g_per_cm3": 3.0, "volume_Å3_per_atom": 26.53, "magnetic_order": "none", "dimensions_of_bonding": 3, "is_polar": false, "nearest_neighbours_Å": {"Ti–Cl": 2.35, "Rb–Cl": 3.48}, "neighbours": {"Rb": "12 Cl at 3.48 Å [RbCl₁₂ cuboctahedron]", "Ti": "6 Cl at 2.35 Å [TiCl₆ octahedron]", "Cl": "1 Ti at 2.35 Å and 4 Rb at 3.48 Å"}, "lowest_mixture_of_other_formulas": [{"formula": "TiCl4", "space_group": "C2/c", "share_of_atoms": 0.556, "formation_energy_eV_per_atom": -1.897, "structure_is_by_analogy": true}, {"formula": "RbCl", "space_group": "Pm-3m", "share_of_atoms": 0.444, "formation_energy_eV_per_atom": -2.282, "structure_is_from": "the Materials Project"}], "energy_above_that_mixture_meV_per_atom": -123}, "measured": ["Measured at an unlisted temperature: a = 9.922 Å (Zeitschrift für Kristallographie 90, 341, 1935; COD 1010193). Cells that old were often given in kX units, and so may be 0.2% too short. The relaxed volume is 2.2% smaller. In the measured cell, the relaxed fractional coordinates put every atom within 0.04 Å of its measured place.", "The measured enthalpy of formation is −2.048 eV per atom, at 298 K, from a table of recommended values, taken here to be of the form with space group Fm-3m (assessed by Wagman et al., NBS Technical Note 270-8, 1981).", "A measured enthalpy of formation is usually for about 298 K, and from the elements in their standard states. It includes zero-point motion and the heat that the compound and its elements take up from 0 K, which a calculated formation energy leaves out.", "Measured: density 2.92 g/cm³ (298 K).", "Measured: formation enthalpy -1767 kJ/mol.", "Measured: volume 27.13 Å³/atom (diffraction)."], "notes_on_the_results": {"notes": ["The TiCl₄ in the mixture lies 12 meV per atom below a measured form, which is in space group P2_1/c (COD 2201249).", "The RbCl in the mixture lies 5 meV per atom below its usual form, which is in space group Fm-3m (COD 9009736).", "The relaxed crystal is itself among the listed phases, one from the Materials Project, and the Materials Project or the COD lists a sample in its space group.", "No moments survive from a start with parallel spins.", "The band gap is indirect, from Γ to X. The least direct gap lies at X."]}, "run_times": {"relaxation_and_ground_state": ["r²SCAN+rVV10 single point, 2 runs (9 atoms): 6 s (6×6×6 k-mesh) and 8 s (4×4×4 k-mesh, spin-polarised) on 4 vCPUs (AMD EPYC).", "r²SCAN+rVV10 relaxation (9 atoms, 4×4×4 k-mesh, 5 steps): 11 s on 4 vCPUs (AMD EPYC).", "r²SCAN+rVV10 single point with band energies, 2 runs (9 atoms, 4×4×4 k-mesh): 8 s (bands at 20 k-points) and 9 s (bands at 5 k-points) on 4 vCPUs (AMD EPYC).", "Together these used 2.8 vCPU-minutes."]}}